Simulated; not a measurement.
{"formula": "Y9Al3O2", "space_group": "P-3m1", "property": "surface energy and work function", "of": {"face": "(1 0 -1 0)", "termination": "half a plane of Y, with YAlO at 0.97 Å, 2 Y at 1.94 Å and YAl at 2.92 Å beneath it as cut"}, "method": {"name": "r²SCAN on a slab", "program": "dft", "known_error": "In our r²SCAN tests on four faces of Fe and Ni, work functions were 0.25 to 1.0 eV too low, and Fe's mean surface energy matched measurement; other magnets' are untested."}, "notes": ["The slab was started in the crystal's magnetic order, and no other was tried at the face.", "The surface stress is rough: in our test on one face of a metal, it went from 0.8 to 1.9 N/m with the mesh and the thickness.", "The cut leaves half of one plane on each side, and a face that ends in a whole plane can have very different values.", "The slab is bare and stoichiometric. A learned potential (PET-OMat) chose its cut and starting positions, from which r²SCAN relaxed it. A reconstruction may have been missed, and no other thickness was tried."], "caution": "The crystal's structure or ground state is in some doubt; see the notes after the results.", "structure": {"cell": {"a": 6.738, "c": 8.26}, "sites": [["Y", "3e", 0.5, 0, 0], ["Y", "6i", 0.1675, 0.8325, 0.3325], ["Al", "1a", 0, 0, 0], ["Al", "2d", "1/3", "2/3", 0.6669], ["O", "2d", "1/3", "2/3", 0.1587]], "relaxed_in": "r²SCAN", "starting_structure": "a guess, made by putting other elements into a known structure and scaling its cell", "slab": {"atoms": 56, "thickness_A": 11.7, "surface_cell": {"a": 6.74, "b": 16.52, "gamma": 90.0}}}, "values": {"surface_energy_J_per_m2": 1.14, "work_function_eV": 3.25, "tensile_surface_stress_averaged_over_directions_N_per_m": 0.5, "outer_atoms_move_out_from_slab_middle_A": {"Y": -0.04}}, "ground_state": {"method": "r²SCAN", "program": "dft", "energy_above_hull_meV_per_atom": 49, "magnetic_order": "ferromagnetic", "kind_of_order_is_decided_in_this_method": false}, "notes_on_the_results": {"notes": ["The cut breaks 18.0 Y–Al (3.37 Å), 18.0 Y–Y (3.35 to 3.37 Å) and 7.2 Y–O (2.35 to 2.41 Å) bonds per nm², for the two new faces together.", "Another cut of this face gives 1.21 J/m², as the mean of its two sides.", "The remaining notes are on the crystal's structure and ground state.", "The magnetic order is undecided, since a rougher run with opposed spins, which are slight within the atomic spheres, ended near or below parallel spins and wasn't followed up. DFT often gives a metal weak moments that the real one lacks, so this one's may not be real."]}, "run_times": {"this_property": ["The learned potential PET-OMat, first guess at the structure, which DFT may not use (14 atoms): 10 s on 4 vCPUs (AMD EPYC).", "The learned potential PET-OMat, screening and relaxations of candidate slabs, 3 runs (at most 96 atoms): from 28 s (1 face) to 2.5 min (13 faces) on 16 vCPUs (Intel Xeon), summing to 3.7 min.", "r²SCAN relaxation in a fixed cell, 4 runs (spin-polarised, cell with vacuum): from 42 s (28 atoms, 36 k-points, 4 steps) to 6.1 min (56 atoms, 18 k-points, 9 steps) on 16 vCPUs (AMD EPYC), summing to 16 min.", "r²SCAN single point, 8 runs (spin-polarised): from 25 s (14 atoms, 648 k-points) to 9.5 min (42 atoms, 81 k-points, cell with vacuum) on 16 vCPUs (AMD EPYC), summing to 28 min.", "Together these used 12 vCPU-hours.", "These runs were for 4 cuts of its faces together."]}}